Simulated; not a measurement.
{"fragment": "IrF6", "formula": "IrF6", "covered_by": "H*, 16 in the cell, or 10.2 a nm²", "face": "IrSi(011)", "about": "Part of a network of reactions for the thermal atomic layer deposition of IrSi on itself. The slab was cut from the crystal at rev-vdW-DF2's lattice (a = 5.556, b = 3.295, c = 6.265 Å), and is 7.4 Å thick, with its lowest 50% of atoms held and Si outermost. In rev-vdW-DF2 it had the lowest surface energy, by only 1 to 3%, of 38 endings of 9 low-index faces that aren't polar, each in its smallest cell, at chemical potentials midway between those of the film's equilibria with its two neighbouring solids. In rev-vdW-DF2's tests of this slab with Cl, CO and an adatom, a finer k-mesh than the energies' moved an energy of adsorption by up to 0.03 eV (1.6%), and more held layers by 0.07 eV (4.1%), where the percentages are of those energies' mean size.", "method": "Plane-wave PAW DFT in our DFT code. rev-vdW-DF2 made the structures and vibrations, from starts that learned potentials proposed, and r²SCAN+rVV10, optB88-vdW and RPBE are single points on those structures. optB88-vdW is close kin to rev-vdW-DF2, so their agreement shows little. RPBE has no dispersion, so it binds large fragments too weakly, to the slab and to each other. A star marks what is adsorbed. Energies are electronic, with no zero-point energy unless they say so. PET-MAD ran with D3 dispersion. The slab is Ir48Si48, with its lowest 48 atoms held, in a cell of 1.57 nm² by 25 Å, with a dipole correction. Its k-mesh is 2×2 shifted for structures and 2×2 shifted for energies, which are extrapolated from a Gaussian smearing of 0.2 eV. Each energy had a search for lower electronic states. rev-vdW-DF2's also tested for a magnet, and the other methods have spin only where it found one. In a bond or a structure the slab's atoms are marked (s) and the layer's (l), and z is from the slab's highest atom under the layer alone. Atoms count as bonded within 1.22 times the sum of their covalent radii plus 0.1 Å, and hollows of different stacking aren't told apart. Wavenumbers are with the slab held still, so by the reduced mass the stretch of a bond to one of its atoms is too low, by up to about half where that atom is much the lighter. The layer is held still too, so the stretch of a heavy atom's bond to one of its light atoms can be several times too low. The layer's copies are spectators, and whatever the equation names is added to them. Every structure has that same count, which stay whole on the slab but are arranged anew, and its energy is taken against the layer alone, as its own search arranged it, which needn't be the lowest way. What is added can squeeze the spectators into the rest of a small cell, which can cost more than on a wide face at this coverage. Only a metal atom that is added, bare or in a complex, may bond to spectators, and not if one of its ligands is their like. Any other bond to one counts as another species, and so as another step. Whether such a layer would form, or last at a process's temperature, isn't tested here.", "the_layer_alone_in_rev-vdW-DF2": {"copies_by_their_bonds": {"H to 1 Si": 8, "H to 1 Ir": 8}}, "known_errors": ["Against 9 binding energies of H, O and small molecules on Ru, Rh and Ir, derived from measurements, the mean absolute error was 0.33 eV (29% of the mean size) in rev-vdW-DF2, 0.49 (43%) in r²SCAN+rVV10, 0.33 (29%) in optB88-vdW and 0.29 (25%) in RPBE. In rev-vdW-DF2, all of them were too strong. RPBE's error is mostly that of NH₃ and two alkanes, which it binds too weakly or not at all. In rev-vdW-DF2, 7 differences between them of over 0.2 eV (0.61 on average) were 25% off, and 100% had the right sign. So rev-vdW-DF2 missed our pass mark (0.2 eV and 25%, with differences under 50% off and 85% right in sign). Trends between faces are barely tested. No measured case had a halogen, a precursor or a large ligand, or was on Mo or a compound.", "In all 26 whole reactions that were checked against tabulated enthalpies (of metal halides, carbonyls and RuO₄), all four methods put the way from the gaseous precursor to the film too far uphill, by a mean 1.6 to 1.9 eV a molecule (47% to 57% of the mean size). Their spread doesn't show this error, and how it's shared among the steps is unknown.", "That check is of clean faces. Among spectators only two values were checked, water's binding among O on Ru and CO's barrier to burning among O on Rh (with 0.44 of a layer, against the measured 0.5), and the mean absolute error was 0.18 eV (20% of the mean size) in rev-vdW-DF2, 0.33 (37%) in r²SCAN+rVV10, 0.18 (21%) in optB88-vdW and 0.27 (30%) in RPBE. These are too few for a pass.", "A lower arrangement may exist. A fragment that is no step's reactant has seldom had such a start.", "Of 161 random states and tops on covered faces, a search twice as long from another seed found one lower by over 0.1 eV for 29 (18%), by 1.12 eV at most, and only a higher one for 25. It found one for 1 of the 2 that had none.", "In 14 random cases with no spin in the narrower cells, VASP's r²SCAN+rVV10 gave the saddles' heights over their two ends within 0.008 eV of this program's on average (1.0% of their mean size), and 0.04 eV at worst."], "search": "The learned potential PET-MAD relaxed 56 starts, and then 32 changes to the lowest. The starts brought the free molecule down onto the layer or into a hole in it, or took its poses from the clean face, so a lower form may lie behind a barrier. Some were set aside, as it broke up (1 start). Another learned potential relaxed the lowest again. DFT relaxed 5 of the proposed structures.", "reaction": "IrF6(g) → IrF6*", "its_energy_eV": {"covered": {"rev-vdW-DF2": -4.02, "r²SCAN+rVV10": -4.57, "optB88-vdW": -4.06, "RPBE": -2.83, "range": "1.74 eV, 45% of their mean size (0.55 eV without RPBE)", "signs": "agree"}, "clean": {"rev-vdW-DF2": -4.36, "r²SCAN+rVV10": -4.87, "optB88-vdW": -4.59, "RPBE": -3.42}}, "rise_from_the_clean_face_eV": {"rev-vdW-DF2": 0.34, "r²SCAN+rVV10": 0.3, "optB88-vdW": 0.53, "RPBE": 0.59, "range": "0.29 eV, 66% of their mean size (0.23 eV without RPBE)", "signs": "agree"}, "in_rev-vdW-DF2": {"bonded": "F to 1 Si (×2)", "bonded_on_the_clean_face": "F to 1 Si (×2)", "bonds_to_the_slab_Å": {"F2–Si(s)": [1.69], "F4–Si(s)": [1.69]}, "own_bonds_Å": {"Ir1–F2": 2.19, "Ir1–F3": 1.89, "Ir1–F4": 2.21, "Ir1–F5": 1.9, "Ir1–F6": 1.98, "Ir1–F7": 1.89}, "bader_charge_e": -1.86, "bader_charges_e": {"Ir1": 1.91, "F2": -0.81, "F3": -0.51, "F4": -0.81, "F5": -0.53, "F6": -0.61, "F7": -0.5}, "work_function_eV": {"the_layer_alone": 5.08, "with_it": 6.37}, "moment_of_the_cell_μB": 0.87, "to_the_nearest_spectators_Å": ["F6–H(l) 2.26", "F6–H(l) 2.67", "F4–H(l) 2.75"], "structure_Å": "Ir1 0.00 0.00 2.70; F2 -1.80 -0.57 1.59; F3 -0.53 -1.53 3.67; F4 0.74 1.78 1.62; F5 -1.03 1.20 3.75; F6 0.95 -1.19 1.44; F7 1.60 0.34 3.65; Si(s) -1.78 -0.71 -0.09; Si(s) 0.76 1.89 -0.07; H(l) 3.01 -1.21 0.50; H(l) -0.75 -3.03 0.52; H(l) 3.05 2.92 0.64"}, "doubts": ["Some of these results are doubtful; see the notes after them."], "notes_on_the_results": {"doubts": ["On PET-MAD 21 of 112 starts of IrF6* on the clean face broke up, so it may split as it lands. Its state is only the lowest that stayed whole."]}, "run_times": ["a search for a fragment's layers with the learned potential PET-MAD (133 atoms): 2,887 s on 16 vCPUs (AMD EPYC).", "anneals by molecular dynamics, and relaxations with a learned potential, and not DFT (112 atoms): 94 s on one shared H100.", "relaxations with a learned potential, and not DFT, 2 runs (112 to 119 atoms): 1 s each on one shared H100.", "rev-vdW-DF2 relaxation of a slab in our DFT code, 9 runs (112 to 119 atoms): 89 to 851 s each on 16 vCPUs (AMD EPYC, Intel Xeon).", "rev-vdW-DF2 single point on a slab in our DFT code, with a search for lower electronic states, 4 runs (112 to 119 atoms): 82 to 525 s each on 16 vCPUs (AMD EPYC, Intel Xeon).", "a search for a fragment's poses with the learned potential PET-MAD (103 atoms): 620 s on 16 vCPUs (AMD EPYC).", "a search for a fragment's poses among spectators with the learned potential PET-MAD (119 atoms): 513 s on 16 vCPUs (Intel Xeon).", "r²SCAN+rVV10 single point on a slab in our DFT code, with a search for lower electronic states, 2 runs (112 to 119 atoms): 144 to 1,107 s each on 16 vCPUs (AMD EPYC).", "optB88-vdW single point on a slab in our DFT code, with a search for lower electronic states, 2 runs (112 to 119 atoms): 68 to 658 s each on 16 vCPUs (Intel Xeon).", "RPBE single point on a slab in our DFT code, with a search for lower electronic states, 2 runs (112 to 119 atoms): 35 to 220 s each on 16 vCPUs (AMD EPYC, Intel Xeon).", "rev-vdW-DF2 force constants of an adsorbate by finite differences in our DFT code, 2 runs (119 atoms): 853 to 1,425 s each on 16 vCPUs (Intel Xeon)."]}